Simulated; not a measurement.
{"formula": "Sb2OSeS", "space_group": "C2/m", "property": "phonon spectrum", "method": {"name": "harmonic phonons by finite displacements in r²SCAN+rVV10", "program": "Our DFT code for the forces and phonopy 4.13 for the interpolation, with our own scripts for the force constants and sums", "known_error": "In our tests of r²SCAN, 11 of 136 crystals with a measured structure had an imaginary mode, and in 7 crystals whose lowest mode was at 20i to 73i cm⁻¹, VASP's lay within 9 cm⁻¹ of it."}, "notes": ["The LO–TO splitting is from Born charges and ε∞ found by perturbation theory in our DFT code with r²SCAN.", "The optical frequencies at Γ are without the shift of the longitudinal modes.", "The zone's boundary is listed only where a wave doubles the cell.", "A negative frequency is an imaginary one.", "Wavevectors q are in the reciprocal axes of the conventional cell.", "The values leave out spin–orbit coupling.", "The remaining notes are on the crystal's structure and ground state.", "The gap in r²SCAN+rVV10 is typically 20 to 30% too narrow, by our tests."], "caution": "Some of these results are doubtful; see the notes after them.", "values": {"has_imaginary_modes": null, "highest_frequency_cm-1": 649, "optical_frequencies_at_gamma_cm-1": [29, 38, 51, 52, 78, 82, 83, 99, 117, 123, 150, 159, 173, 181, 190, 191, 204, 205, 220, 231, 271, 274, 326, 326, 566, 583, 610], "highest_longitudinal_frequency_at_gamma_cm-1": 621, "frequencies_at_zone_boundary_cm-1": {"q = (1/2, 1/2, 1/2)": [-6, 30, 65, 73, 76, 79, 89, 96, 100, 105, 114, 115, 146, 148, 173, 176, 179, 188, 196, 197, 218, 219, 238, 242, 326, 327, 448, 449, 623, 623], "q = (1/2, 1/2, 0)": [8, 34, 72, 74, 79, 80, 85, 86, 99, 99, 120, 123, 142, 149, 167, 170, 184, 185, 200, 203, 219, 220, 236, 239, 326, 327, 448, 449, 623, 624], "q = (0, 0, 1/2)": [21, 23, 27, 29, 43, 48, 51, 79, 79, 84, 100, 113, 122, 159, 165, 165, 181, 189, 199, 207, 215, 228, 240, 271, 276, 326, 329, 583, 609, 620], "q = (1, 0, 0)": [24, 26, 31, 38, 46, 57, 62, 78, 86, 89, 99, 117, 123, 150, 160, 163, 183, 191, 193, 204, 207, 220, 242, 272, 279, 328, 350, 549, 584, 610], "q = (1, 0, 1/2)": [26, 30, 39, 45, 46, 46, 66, 83, 84, 92, 99, 117, 120, 156, 160, 160, 179, 191, 200, 211, 212, 215, 234, 272, 289, 328, 346, 556, 584, 610]}, "dispersion_cm-1": {"(ζ, 0, 0)": {"ζ = 0": [0, 0, 0, 29, 38, 51, 52, 79, 82, 83, 99, 117, 123, 151, 159, 173, 181, 190, 193, 205, 206, 220, 231, 271, 278, 326, 345, 568, 583, 610], "ζ = 1/2": [18, 20, 28, 38, 40, 48, 61, 80, 80, 87, 99, 117, 123, 149, 160, 168, 183, 191, 194, 202, 209, 221, 237, 272, 279, 327, 348, 557, 584, 610], "ζ = 1": [24, 26, 31, 38, 46, 57, 62, 78, 86, 89, 99, 117, 123, 150, 160, 163, 183, 191, 193, 204, 207, 220, 242, 272, 279, 328, 350, 549, 584, 610]}, "(0, ζ, 0)": {"ζ = 0": [0, 0, 0, 29, 51, 51, 52, 78, 83, 99, 117, 123, 149, 150, 173, 177, 181, 190, 191, 204, 205, 220, 231, 274, 326, 326, 382, 566, 583, 610], "ζ = 1/2": [9, 34, 71, 75, 77, 81, 84, 86, 97, 101, 119, 123, 142, 149, 167, 169, 184, 186, 200, 204, 218, 221, 237, 238, 326, 327, 448, 449, 623, 624], "ζ = 1": [24, 26, 31, 38, 46, 57, 62, 78, 86, 89, 99, 117, 123, 150, 160, 163, 183, 191, 193, 204, 207, 220, 242, 272, 279, 328, 350, 549, 584, 610]}, "(0, 0, ζ)": {"ζ = 0": [0, 0, 0, 29, 38, 51, 52, 82, 83, 84, 99, 117, 123, 154, 159, 173, 181, 190, 196, 205, 220, 231, 239, 271, 276, 326, 329, 583, 610, 621], "ζ = 1/4*": [11, 18, 26, 29, 38, 39, 59, 80, 82, 85, 99, 115, 123, 157, 159, 171, 181, 190, 198, 206, 218, 230, 240, 271, 276, 326, 329, 583, 610, 621], "ζ = 1/2": [21, 23, 27, 29, 43, 48, 51, 79, 79, 84, 100, 113, 122, 159, 165, 165, 181, 189, 199, 207, 215, 228, 240, 271, 276, 326, 329, 583, 609, 620]}}, "density_of_states": {"bin_width_cm-1": 40, "percent_of_modes": [4, 18, 15, 10, 17, 11, 3, 1, 7, 0, 0, 4, 1, 1, 3, 3, 1], "percent_imaginary": "<0.1"}, "mean_frequency_cm-1": null, "zero_point_energy_meV_per_atom": null, "vibrational_entropy_J_per_K_mol_atoms": null, "isochoric_heat_capacity_J_per_K_mol_atoms": null}, "structure": {"cell": {"a": 11.244, "b": 4.07, "c": 10.275, "beta": 103.62}, "sites": [["Sb", "4i", 0.1147, 0, 0.388], ["Sb", "4i", 0.2014, 0, 0.8669], ["O", "4i", 0.2554, 0, 0.0689], ["Se", "4i", 0.4171, 0, 0.808], ["S", "4i", 0.3355, 0, 0.4125]], "relaxed_in": "r²SCAN+rVV10", "starting_structure": "a calculated one, made by putting other elements into a structure from the Materials Project or the Crystallography Open Database and relaxing it with the learned potential PET-OMat"}, "ground_state": {"method": "r²SCAN+rVV10", "program": "our DFT code", "energy_above_hull_meV_per_atom": 3, "magnetic_order": "none"}, "notes_on_the_results": {"notes": ["The force constants are from frozen waves at 14 distinct wavevectors, on a superlattice that is at least 16 Å across. One more wave was calculated, where the interpolation was imaginary.", "It isn't settled whether any mode is imaginary. The lowest calculated mode is 6i cm⁻¹ at q = (1/2, 1/2, 1/2). That mode's stiffness is within the calculation's noise of zero. It has 87% of its kinetic energy on Sb, and moves the atoms mostly along c. Sb moves furthest.", "The sums over the modes don't count as values, since they need every mode to be real, which is in doubt. With every imaginary mode taken as a real one of the same size, the sums over the zone give a mean frequency of 200 cm⁻¹, a zero-point energy of 37.1 meV per atom, and at 298 K an entropy of 34.4 and a heat capacity of 22.5 J/(K·mol of atoms).", "The dispersion's lines are in the reciprocal axes of the conventional cell, and run from Γ up to the wave that doubles the primitive cell. A point with * is interpolated, which is least sure for the lowest branches, and can make a real mode imaginary. At ζ = 0 the longitudinal modes have their shift for that direction. Here the interpolation may well make the lowest modes too soft."]}, "run_times": {"this_property": ["Our DFT code, r²SCAN+rVV10 single point (10 atoms, 128 k-points): 27 s on 4 vCPUs (Intel Xeon).", "Our DFT code, r²SCAN+rVV10 single point, 194 runs: from 12 s (10 atoms, 128 k-points) to 4.8 min (80 atoms, 24 k-points) on 16 vCPUs, summing to 3.1 h.", "Our DFT code, r²SCAN DFPT permittivity and Born charges with their ground state (10 atoms, 120 k-points, 605-point k-mesh for the density and further k-points of its own for the field's response): 1.9 min on 16 vCPUs (AMD EPYC).", "phonopy, phonon spectrum and thermal properties from given force constants (10 atoms): 4 s on 4 vCPUs (AMD EPYC).", "phonopy, phonon density of states from given force constants (10 atoms): 2 s on 4 vCPUs (AMD EPYC).", "phonopy, phonon dispersion from given force constants (10 atoms): 1 s on 4 vCPUs (AMD EPYC).", "Together these used 50 vCPU-hours."]}}